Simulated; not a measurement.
{"formula": "LiTbSe2", "space_group": "R-3m", "property": "band gap under pressure", "method": {"name": "r²SCAN, from cells of slightly less and more volume with the shape and atoms relaxed, at 0 K", "program": "our DFT code", "known_error": "In our tests of r²SCAN on nine mostly stiff crystals without moments, the gap's dE/d ln V was on average 1.0 eV from the measured one and its dE/dP 7 meV per GPa, though a soft crystal's error per GPa can be many times that; none of those tests used our PAW files with 4f in the core."}, "notes": ["With 4f held in the core, the band edges are those of the other electrons, and the real crystal may have a 4f level between them.", "The remaining notes are on the crystal's structure and ground state.", "Tb is calculated as trivalent, with its 4f electrons held in the core, so their moment and levels are left out. Its PAW file is pslibrary's, regenerated with an added f projector that was set by agreement with VASP.", "The gap in r²SCAN is typically 20 to 30% too narrow, by our tests."], "caution": "The crystal's structure or ground state is in some doubt; see the notes after the results.", "structure": {"cell": {"a": 4.074, "c": 19.484}, "sites": [["Li", "3a", 0, 0, 0], ["Tb", "3b", 0, 0, 0.5], ["Se", "6c", 0, 0, 0.2507]], "relaxed_in": "r²SCAN", "starting_structure": "a calculated one from the Materials Project"}, "values": {"gap_slope_with_pressure_meV_per_GPa": -102, "gap_slope_with_log_volume_eV": 4.41, "least_direct_gap_slope_with_log_volume_eV": 2.26, "hydrostatic_bulk_modulus_GPa": 43.2}, "ground_state": {"method": "r²SCAN", "program": "our DFT code", "energy_above_hull_meV_per_atom": 0, "band_gap_eV": 1.91, "magnetic_order_without_4f_moments": "none"}, "repeats": [{"of": "a calculation under pressure", "report": ["This is VASP's calculation of the response to pressure, in r²SCAN, after the crystal was relaxed again.", "Under pressure: with 2% less and more volume (steps of 0.02 in ln V), and the shape and atoms relaxed, the pressure changes by +0.93 and −0.83 GPa, which is a bulk modulus of 43.9 GPa.", "The r²SCAN gap changes by −90 meV when squeezed and by +86 meV when stretched, so dE/d ln V is 4.40 eV and dE/dP is −100.3 meV per GPa.", "The least direct gap changes by −46 meV when squeezed and by +44 meV when stretched, so its dE/d ln V is 2.26 eV and its dE/dP is −51.6 meV per GPa.", "In our tests in r²SCAN, its moduli then differed from our DFT code's by 3 to 7%.", "To allow for noise, this repeat takes a kink 1.5 times as large as a first run would. It may leave a strained cell's shape less fully relaxed, and doesn't refine its search for the band edges.", "The f projector that our DFT code uses for Tb was set by agreement with VASP, so the two codes aren't wholly independent here."], "run_times": {"this_calculation": ["The learned potential PET-OMat, finite-difference Hessian to precondition DFT's relaxation, 4 runs (4 atoms): 8 to 10 s each on 4 vCPUs (Intel Xeon), summing to 36 s."]}}], "notes_on_the_results": {"notes": ["With 2% less and more volume (steps of 0.02 in ln V), and the shape and atoms relaxed, the pressure changes by +0.91 and −0.82 GPa, which is a bulk modulus of 43.2 GPa. Each 1% of volume changes a by 0.26% and c by 0.47%.", "The r²SCAN gap changes by −90 meV when squeezed and by +86 meV when stretched, so dE/d ln V is 4.41 eV and dE/dP is −102.0 meV per GPa.", "The least direct gap changes by −47 meV when squeezed and by +44 meV when stretched, so its dE/d ln V is 2.26 eV and its dE/dP is −52.3 meV per GPa.", "The remaining notes are on the crystal's structure and ground state.", "Learned potentials relaxed some other structures of this formula and put them higher, and DFT didn't calculate them, so one may still be lower."]}, "run_times": {"this_property": ["Our DFT code, r²SCAN relaxation in a fixed cell, 5 runs (4 atoms, 500 k-points): from 9 s (1 step) to 12 s (3 steps) on 4 vCPUs (AMD EPYC), summing to 52 s.", "Our DFT code, r²SCAN single point with band energies, 3 runs (4 atoms, 108 k-points, bands at 39 k-points): 6 s each on 4 vCPUs (AMD EPYC), summing to 18 s.", "Together these used 4.7 vCPU-minutes."]}}